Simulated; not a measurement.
{"formula": "Sc2O3", "space_group": "Ia-3", "property": "the band gap in LAK, TASK, mTASK or HLE17, semilocal stand-ins for a hybrid", "method": {"name": "a meta-GGA made for gaps, starting from the crystal as relaxed in r²SCAN", "program": "VASP 6.6.1", "settings": {"functional": "HLE17"}, "run_in": "HLE17", "in_general": "Each meta-GGA is self-consistent on the ground state's structure and magnetic order, without spin–orbit coupling. In our tests against measured gaps, mean errors for s–p semiconductors and wide-gap insulators were: TASK +0.1 and −0.5 eV, mTASK +0.4 and +0.5, LAK −0.2 and −2.4, HLE17 −0.3 and −1.7, and r²SCAN −0.6 and −2.5. All were low for oxides with empty d shells, and TASK averaged −0.7 in oxides and fluorides. VASP gives the levels, and our own scripts find the band edges. Any check in GPAW calls Libxc through a wrapper of our own for LAK and HLE17, and makes some of its PAW files afresh.", "caveats": ["HLE17's authors scaled its exchange and correlation empirically, partly to match semiconductors' measured band gaps, and this crystal may have been among those used."]}, "structure": {"cell": {"a": 9.836}, "sites": [["Sc", "8a", 0, 0, 0], ["Sc", "24d", 0.2859, 0, 0.25], ["O", "48e", 0.0955, 0.1415, 0.6311]], "relaxed_in": "r²SCAN", "starting_structure": "a measured one from the Crystallography Open Database"}, "values": {"band_gap_in_HLE17_in_eV": 4.29, "excess_of_the_least_direct_gap_over_the_band_gap_in_HLE17_in_eV": 0}, "notes_on_the_results": {"notes": ["Band gap in HLE17, by VASP, on the structure that r²SCAN gave: 4.29 eV, direct, at Γ.", "Band gap in r²SCAN itself, by our DFT code in the ground state: 4.44 eV, direct, at Γ."]}, "run_times": {"this_calculation": ["VASP, HLE17 ground state and band-edge search (40 atoms, 3×3×3 k-mesh): 18 min on 16 vCPUs (Intel Xeon)."]}}